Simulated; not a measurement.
{"guest": "F", "face": "Ru(0001)", "about": "F on the face and between the atoms under it. That bears on whether it gathers at the face of a growing film of Ru, or is buried in it. The face was cut from the crystal with a = 2.71, c = 4.28 Å.", "coverage": "3 F atoms in the cell, or 5.2 on each nm². One goes under the face while the others stay on their sites.", "method": "Plane-wave PAW DFT in VASP 6.6.1, with its usual datasets at 450 eV. rev-vdW-DF2 made the structures, from the proposals of the learned potential PET-MAD. RPBE, BEEF-vdW and r²SCAN+rVV10 are single points on those, with all lengths scaled to each one's own lattice. The face is an ideal one, in a small cell with no other defect, and energies are electronic unless they say otherwise. The slab is Ru54, 10.6 Å thick with its lowest 18 atoms held, in a cell of 0.57 nm² by 24.2 Å. Its k-mesh is 3×3 for structures and 4×4 shifted for energies, which are extrapolated from a Gaussian smearing of 0.2 eV, and have a dipole correction. The slab's runs have no spin, and each state was tested for a magnet from one start in rev-vdW-DF2. Against rev-vdW-DF2's, lengths are +0.9% in RPBE, +0.8% in BEEF-vdW, -0.3% in r²SCAN+rVV10. A depth is measured from the surface that a ball of radius 4 Å traces as it rolls over the film's nuclei. An atom is on the face where that is negative, shallow down to 2.15 Å, and deep from there to 4.3 Å.", "search": "PET-MAD relaxed 64 layers on the lone atom's sites, and DFT 3 of them. The layer is the lowest whose atoms all stay apart and on the face. The atom that goes under is PET-MAD's most weakly bound, among those whose removal moves no other by over 0.9 Å, if there are any. PET-MAD relaxed 224 starts of that atom, on the face and under it, and found 24 minima that leave the other atoms on their sites. DFT relaxed the lowest few of each zone, and also started in up to three shallow holes where PET-MAD has no minimum. A zone's state is the lowest that ended there. Any structure in which whole planes of the film had slid was set aside, even if lower, since these values are for the unfaulted film. PET-MAD then tried 96 bands between near minima, and 48 pushes of the atom. A top is the highest saddle that DFT converged on the lowest route that was found between two states, and was followed down on both sides. A route may begin at any site on the face whose depth is less than −0.8 Å, since moves along the face are taken to be easier. A lower state or route may exist, and a hop this near the face needn't have the bulk's barrier.", "known_errors": ["Our check against measurements, mostly quoted ones, had only lone atoms in pure metals, with no halogen and only two on a lattice site. It added the interstitials' zero-point energies. For the deepest H's energy against the enthalpy of solution in the bulk, in 14 cases (H), rev-vdW-DF2 was off by a mean 0.11 eV (24% of their mean size), and by 21% in the changes between them, which met our mark. The first figure is 42% in RPBE, 52% in BEEF-vdW and 23% in r²SCAN+rVV10. For the face's state against the deepest, beside the enthalpy of segregation, in 15 cases (C, S, Si and H), rev-vdW-DF2 was off by a mean 0.29 eV (23% of their mean size), and by 56% in the changes between them, which missed our mark. The first figure is 25% in RPBE, 25% in BEEF-vdW and 30% in r²SCAN+rVV10. Those on a lattice site were off by 0.70 eV (50%) and 0.75 eV (79%), against measurements that we had marked beforehand as weak.", "For the barriers against measured ones, most of which are of diffusion in the bulk and were set beside the inner hop's, in 15 cases (C, H, N and O), rev-vdW-DF2 was off by a mean 0.24 eV (18% of their mean size), and by 34% in the changes between them, which missed our mark. The first figure is 17% in RPBE, 19% in BEEF-vdW and 19% in r²SCAN+rVV10.", "In random samples, the differences between a case's states and tops moved by a mean 0.01 eV (1% of their mean size) and at most 0.10 eV, in 174 cases, with two more k-points each way in rev-vdW-DF2. Lone atoms' formation energies then moved by a mean 0.01 eV (1% of their mean size) and at most 0.14 eV, in 171 cases. The Bader charges' grid wasn't tested.", "Our DFT code, a second code with its own datasets, differed on the energies between states and tops by a mean 0.02 eV (1% of their mean size) and at most 0.14 eV, in 122 cases, and in r²SCAN+rVV10 by a mean 0.02 eV (1% of their mean size) and at most 0.15 eV, in 122 cases. It didn't repeat the formation energies.", "On lattice sites, a larger slab moved those differences in rev-vdW-DF2 by a mean 0.11 eV (13% of their mean size) and at most 0.53 eV, in 18 cases, and the formation energies by a mean 0.09 eV (5% of their mean size) and at most 0.59 eV, in 20 cases.", "Between the atoms, a larger slab moved those differences in rev-vdW-DF2 by a mean 0.08 eV (4% of their mean size) and at most 0.37 eV, in 9 cases, and the formation energies by a mean 0.05 eV (4% of their mean size) and at most 0.20 eV, in 9 cases.", "With three times the starts, on the same potential, 1 of 119 states and 1 of 15 tops were new or over 0.05 eV lower."], "states": {"on the face": {"mean_formation_energy_eV": {"from": "HF less ½ H2, in the gas", "rev-vdW-DF2": -0.45, "RPBE": -0.14, "BEEF-vdW": -0.39, "r²SCAN+rVV10": -0.59, "range": "0.45 eV, 115% of their mean size", "signs": "agree"}, "in_rev-vdW-DF2": {"depth_Å": -1.98, "height_over_the_clean_face's_outermost_atoms_Å": 1.66, "nearest_neighbours_Å": {"Ru": [2.27, 2.27, 2.27]}, "nearest_other_guest_Å": 4.69, "bader_charge_e": -0.64, "largest_move_of_a_film_atom_Å": 0.02, "strain_energy_of_the_film_without_its_guests_on_the_structures_mesh_eV": 0.04, "wavenumbers_cm-1": "82 85 349", "it_and_its_neighbours_Å": "F 0.00 0.00 1.66; Ru -1.33 0.77 0.00; Ru 1.34 0.77 0.00; Ru 0.00 -1.54 0.00; F 4.06 -2.35 1.66; F -4.06 2.35 1.66"}}, "shallow": "No minimum was found that leaves the other atoms on their sites. DFT's starts there ended 1 on the face and 2 with a further guest on another site.", "deep": {"energy_over_that_on_the_face_eV": {"rev-vdW-DF2": 6.34, "RPBE": 6.35, "BEEF-vdW": 6.15, "r²SCAN+rVV10": 6.36, "range": "0.21 eV, 3% of their mean size", "signs": "agree"}, "in_rev-vdW-DF2": {"depth_Å": 3.21, "height_over_the_clean_face's_outermost_atoms_Å": -3.35, "nearest_neighbours_Å": {"Ru": [2.04, 2.04, 2.04, 2.27, 2.27, 2.27]}, "nearest_other_guest_Å": 6.94, "bader_charge_e": -0.72, "largest_move_of_a_film_atom_Å": 0.28, "strain_energy_of_the_film_without_its_guests_on_the_structures_mesh_eV": 2.9, "wavenumbers_cm-1": "327 402 402", "it_and_its_neighbours_Å": "F 0.00 0.00 -3.35; Ru 1.56 0.90 -4.32; Ru 0.00 -1.80 -4.31; Ru -1.56 0.90 -4.32; Ru 0.00 1.65 -1.79; Ru 1.43 -0.83 -1.79; Ru -1.43 -0.83 -1.79; F -4.06 -2.35 1.81; F -4.06 2.35 1.76"}}}, "barriers": {"rates": "By transition-state theory for one atom, at kT/h over the highest in free energy of the top and the two states, with no tunnelling or count of equivalent paths. Only that atom vibrates, harmonically and as in rev-vdW-DF2, with modes under 50 cm⁻¹ raised to that. At a top it has the two modes across its own motion.", "°C": [200, 300, 400], "from the face to the deep state": {"route": "PET-MAD's route has 8 saddles, of which DFT tried the highest 1. DFT tried the tops of 2 routes.", "inward": {"barrier_eV": {"rev-vdW-DF2": 7.82, "RPBE": 7.62, "BEEF-vdW": 7.52, "r²SCAN+rVV10": 7.92, "range": "0.40 eV, 5% of their mean size"}, "rev-vdW-DF2_zero_point_change_to_the_top_eV": 0.03, "rev-vdW-DF2_prefactor_at_300_°C_per_s": "5.1e+11", "log10_rate_constant_per_s": {"rev-vdW-DF2": [-71.8, -57.3, -47.1], "RPBE": [-69.8, -55.6, -45.6], "BEEF-vdW": [-68.6, -54.7, -44.8], "r²SCAN+rVV10": [-73.0, -58.2, -47.9], "range": [4.4, 3.5, 3.1]}}, "outward": {"no_single_barrier_or_rate": "In rev-vdW-DF2 on the structures' mesh, the route passes a minimum 0.34 eV under this state, at a depth of 2.2 Å, from which it has to climb 1.81 eV. That minimum would hold the atom, and the top's height wouldn't give the time that this way takes.", "top_over_this_state_eV": {"rev-vdW-DF2": 1.48, "RPBE": 1.27, "BEEF-vdW": 1.37, "r²SCAN+rVV10": 1.56, "range": "0.29 eV, 20% of their mean size"}}, "top_in_rev-vdW-DF2": {"depth_Å": 1.21, "height_over_the_clean_face's_outermost_atoms_Å": -1.29, "nearest_neighbours_Å": {"Ru": [1.96, 2.02, 2.06]}, "nearest_other_guest_Å": 3.82, "bader_charge_e": -0.69, "largest_move_of_a_film_atom_Å": 1.0, "strain_energy_of_the_film_without_its_guests_on_the_structures_mesh_eV": 5.59, "wavenumbers_cm-1": "427 548", "it_and_its_neighbours_Å": "F 0.00 0.00 -1.29; Ru 1.68 -1.00 -1.31; Ru -0.28 1.79 -2.19; Ru -1.73 -0.85 -2.02; F -4.01 -1.60 2.01; F 1.57 -0.28 2.18"}, "minima_on_its_two_sides_in_rev-vdW-DF2": {"outer": {"is": "with a further guest on another site", "depth_Å": -1.94, "eV_against_the_top_on_the_structures_mesh": -7.7}, "inner": {"is": "with one of the film's atoms moved by over 1.5 Å", "depth_Å": 2.21, "eV_against_the_top_on_the_structures_mesh": -1.81}}}}, "doubts": ["Some of these results are doubtful; see the notes after them."], "notes_on_the_results": {"doubts": ["The deep state isn't the lowest that was found. A structure with one of the film's atoms moved by over 1.5 Å lies 0.34 eV lower, in rev-vdW-DF2 on the structures' mesh, and such structures weren't sought for themselves."]}, "run_times": ["rev-vdW-DF2 single points on a crystal at several volumes in VASP (2 atoms): 370 s on 16 vCPUs (AMD EPYC).", "RPBE single points on a crystal at several volumes in VASP (2 atoms): 45 s on 16 vCPUs (AMD EPYC).", "BEEF-vdW single points on a crystal at several volumes in VASP (2 atoms): 384 s on 16 vCPUs (AMD EPYC).", "r²SCAN+rVV10 single points on a crystal at several volumes in VASP (2 atoms): 132 s on 16 vCPUs (AMD EPYC).", "a search with the learned potential PET-MAD, 8 runs (54 to 57 atoms): 13 to 3,853 s each on 16 vCPUs (AMD EPYC, Intel Xeon).", "rev-vdW-DF2 relaxation of a slab in VASP, with the learned potential PET-MAD choosing the steps, 18 runs (54 to 57 atoms): 707 to 7,986 s each on 16 vCPUs (AMD EPYC, Intel Xeon).", "rev-vdW-DF2 single point on a slab in VASP, with Bader's charges by critic2, 7 runs (54 to 57 atoms): 591 to 1,316 s each on 16 vCPUs (AMD EPYC, Intel Xeon).", "RPBE, BEEF-vdW and r²SCAN+rVV10 single points on a slab in VASP, 4 runs (54 to 57 atoms): 3,021 to 4,536 s each on 16 vCPUs (AMD EPYC, Intel Xeon).", "rev-vdW-DF2 test for spin in VASP (54 atoms): 2,623 s on 16 vCPUs (AMD EPYC).", "rev-vdW-DF2 test for spin, force constants of a guest, and single point without it in VASP, 3 runs (57 atoms): 2,050 to 4,991 s each on 16 vCPUs (AMD EPYC, Intel Xeon).", "rev-vdW-DF2 search for a saddle in VASP, with the learned potential PET-MAD choosing the steps, 2 runs (57 atoms): 1,461 to 3,879 s each on 16 vCPUs (AMD EPYC).", "rev-vdW-DF2 relaxations from a saddle's two sides in VASP, with the learned potential PET-MAD choosing the steps (57 atoms): 7,345 s on 16 vCPUs (Intel Xeon).", "rev-vdW-DF2 band between two minima in VASP, with the learned potential PET-MAD choosing the steps (57 atoms): 27,466 s on 32 vCPUs (AMD EPYC).", "rev-vdW-DF2 relaxation of a molecule, and its single points in four functionals, in VASP, 2 runs (2 atoms): 132 to 278 s each on 16 vCPUs (AMD EPYC, Intel Xeon)."]}